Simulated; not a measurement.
{"formula": "CsCdCmSe3", "space_group": "Cmcm", "property": "electric field gradients and quadrupole couplings", "method": {"name": "r²SCAN+rVV10", "program": "dft", "known_error": "In our tests on 74 crystals, none a known magnet or with a U, 83 quadrupole couplings lay typically 10% from the measured ones, but small ones can be far off, and in four salts with nearly degenerate d orbitals Fe's Mössbauer splittings were mostly 1.6 to 3 times too large."}, "notes": ["The gradients are for atoms at rest. Vzz is the tensor's principal value of largest size. A coupling is the size of eQVzz/h, for the isotope's tabulated quadrupole moment Q (Stone, IAEA, INDC(NDS)-0833, 2021). A site's number counts its element's sites in the structure's order.", "Spin–orbit coupling is left out, which can move the gradients at and beside Cm. In our tests it moved some heavy elements' by next to nothing, and Bi's in Bi₂Se₃ by over half.", "The gradients are those of the magnetic state, whose order, uneven filling of the orbitals or slight distortion can give a site a gradient or an asymmetry that the structure's symmetry forbids. Where it makes a site's atoms differ, the largest is given. An NQR line leaves out the hyperfine field of that order, which would split it.", "The remaining notes are on the crystal's structure and ground state.", "Nearly all the compounds of Cm from which the hull is built are copies of like elements' compounds, so a missing competing phase is likelier than usual.", "The gap in r²SCAN+rVV10 is typically 20 to 30% too narrow, by our tests.", "With spin–orbit coupling a gap in r²SCAN+rVV10 is usually too narrow, so it needn't be nearer the real one than the gap without.", "r²SCAN+rVV10 can choose the wrong magnetic order, or give one to a crystal that really has none."], "caution": "Some of these results are doubtful; see the notes after them.", "structure": {"cell": {"a": 4.312, "b": 15.789, "c": 11.235}, "sites": [["Cs", "4c", 0, 0.2577, 0.25], ["Cd", "4c", 0, 0.5425, 0.25], ["Cm", "4a", 0, 0, 0], ["Se", "4c", 0, 0.9404, 0.25], ["Se", "8f", 0, 0.3772, 0.5481]], "relaxed_in": "r²SCAN+rVV10", "starting_structure": "a guess, made by putting other elements into another crystal's structure, with its cell estimated from like compounds, by learned potentials and a fit to DFT's volumes"}, "values": {"sites": {"Cs": {"Vzz_1e21_V_per_m2": 4.42, "asymmetry": 0.21, "Vzz_axis": "along a", "isotope": "133Cs", "quadrupole_coupling_size_MHz": 0.367, "highest_NQR_line_MHz": 0.078}, "Cd": {"Vzz_1e21_V_per_m2": -7.5, "asymmetry": 0.04}, "Cm": {"Vzz_1e21_V_per_m2": null}, "Se1": {"Vzz_1e21_V_per_m2": -9.58, "asymmetry": 0.94}, "Se2": {"Vzz_1e21_V_per_m2": 17.2, "asymmetry": 0.08}}}, "ground_state": {"method": "r²SCAN+rVV10", "program": "dft", "energy_above_hull_meV_per_atom": 0, "magnetic_order": "antiferromagnetic"}, "notes_on_the_results": {"notes": ["In 10²¹ V/m², Vzz comes out as +14.7 (asymmetry 0.56) at Cm. That isn't given as a value, since the f shell may be partly filled, and this calculation can't be relied on for which of its orbitals are filled.", "Where the asymmetry is near 1, Vzz's sign and axis say little.", "The remaining notes are on the crystal's structure and ground state.", "The ground state's band edges weren't searched for again with spin–orbit coupling, so its gap with that may be too wide."]}, "run_times": {"this_property": ["r²SCAN+rVV10 single point with electric field gradients (24 atoms, 72 k-points, spin-polarised): 3.3 min on 16 vCPUs (Intel Xeon)."]}}